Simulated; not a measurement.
{"material": "amorphous Al₀.₇Si₀.₃O₁.₂N₀.₃ on monolayer WSe₂", "family": "amorphous insulators on monolayer channels", "design": {"channel": "WSe2", "host": "Al", "guest": "Si", "share": 0.3, "nitrogen": 0.2}, "what": "band alignment of amorphous Al₀.₇Si₀.₃O₁.₂N₀.₃ and monolayer WSe₂, as the mean of 7 stacks", "method": "A stack is periodic, with one perfect trigonal prismatic sheet of 12 formula units between the two faces of a film of the insulator. The film was melted and quenched alone by the learned potential PET-MAD, with every mass set to 25 u, and four hydrogens on each face, which extra anions balance (two H₂O in an oxide). Restraints kept it within 21 Å, the anions apart, and each hydrogen on an anion near its face. That potential, with D3's dispersion, laid the sheet on the film and set the stack's height. Then r²SCAN+rVV10 relaxed its atoms for up to about eight steps at Γ, and r²SCAN at one other k-point lined up the sheet and the film's middle by the potentials at their atoms. The insulator's edges are medians over 6 cells of the glass alone, which PET-MAD quenched and r²SCAN relaxed. They are from PBE0 with 1/ε∞ of exact exchange, in one snapshot of PET-MAD's zero-point and 300 K vibrations. The sheet is cut from the 2H crystal, as r²SCAN+rVV10 relaxes that. Its edges are the free sheet's in HSE06, each moved as spin–orbit coupling moves r²SCAN's. The code is our DFT code, but for the crystal, the spin–orbit shifts and the glass's ε∞, which are VASP's. VASP is version 6.6.1, in our patched build r9 for the channel, and our patched build r10 for the permittivity. Stacks and cells of the glass are tested by their structures, with limits of our own, and those that fail are left out of the means. A stack fails if its film flew apart in the melt, if its film is polarised, if it holds a molecule of N₂, or if it partly crystallised. A cell of the glass fails for either of the last two reasons, and also counts as partly crystallised if neighbouring cations' bond-order vectors q₆ overlap by over 0.5 on average. One with a bond between two anions is also run in r²SCAN on 2×2×2 k-points, and fails unless it has a gap of at least 0.5 eV there. Any that fail several tests are counted under only one. The method's own check against measurements was made without these tests. A film counts as polarised if its ions' formal charges, such as −2 for O, add up to a dipole of over 15 e Å, or if its potential varies by over 1 eV with depth. That potential is r²SCAN's at the atoms, less the bulk glass's, averaged over each of six layers 3 Å deep, and without the part that the two surfaces share in the median of this design's films. PET-MAD gives forces in two ways, as the gradient of its energy and by a quicker direct prediction, which needn't agree with it. The glass alone was quenched with the gradient. The stacks, and the glasses in the method's own check against measurements, were quenched with the direct forces. The optical permittivity is from r²SCAN in VASP.", "check_against_measurements": {"summary": "This method failed its check, against 20 barriers for holes by photoemission on MoS₂ and WS₂ of one or more layers. A change of insulator was 1.31 eV off (root mean square), where 0.5 was allowed and predicting no change gives 1.28. The values were 1.0 eV off, and the worst, one each of TiO₂ and ZnO, 2.5 eV. Three changes of channel on silica were 0.95 eV off, against 0.57. Six conduction edges by internal photoemission were from 0.4 eV too low to 1.4 eV too high. These figures are from before hydrogen was tethered to the anions in the melt. The channel's gap, which the barrier for electrons subtracts, is unchecked, as are the density, the permittivity and the bonds.", "properties": {}}, "caveats": ["A stack has a gap if r²SCAN gives it over 0.3 eV at its one k-point. The others are averaged in, and the mean is unsound if they are the majority.", "By our own rule, a cell is partly crystallised if its cations' strongest Bragg peak is over half a perfect crystal's. Glassy ones have 0.15 to 0.4 of it, and some lie between.", "The hybrid's gaps of these glasses can miss those of real films by about 2 eV either way. Silica's is 9.9 eV against a measured 8.9 (Afanas'ev and Stesmans, 2000).", "The quick quench leaves defects in some films, such as molecules of water, or silicon with under four anions."], "caution": "Some of these results are doubtful; see the notes after them.", "percent_of_stacks_with_a_gap": 100.0, "channel_gap_ev": 1.763, "values": {"electron_barrier_ev": 1.739, "hole_barrier_ev": 3.08, "insulator_gap_ev": 6.582, "density_g_cm3": 2.695, "optical_permittivity": 2.731}, "standard_errors_of_sampling": {"electron_barrier_ev": 0.134, "hole_barrier_ev": 0.152, "insulator_gap_ev": 0.104, "density_g_cm3": 0.051, "optical_permittivity": 0.042}, "standard_deviation_between_stacks_ev": 0.304, "with_the_glass_edges_from": {"r2scan": {"electron_barrier_ev": 0.93, "hole_barrier_ev": 1.229}, "hse06": {"electron_barrier_ev": 1.16, "hole_barrier_ev": 1.972}, "dielectric_dependent_pbe0_at_rest": {"electron_barrier_ev": 1.848, "hole_barrier_ev": 3.059}}, "tests_of_the_structures": {"stacks": {"calculated": 16, "passed": 7, "polarised": 9}, "cells_of_the_glass": {"calculated": 6, "passed": 6}}, "estimate_for_four_sheets": {"how": "No such stack was calculated. Four free sheets' edges are placed by the potentials at their outermost sheet's atoms, in the monolayer's line-up. They are from a 6×6 k-mesh, which can widen the gap by about 0.1 eV.", "electron_barrier_ev": 1.855, "hole_barrier_ev": 3.137, "channel_gap_ev": 1.59}, "definitions": "The barrier for holes is the channel's valence edge less the insulator's, and that for electrons is the insulator's conduction edge less the channel's. By our own rule, the glass's valence edge passes over one filled level for every 20 anions, which in oxides usually puts it 0.2 to 0.7 eV under the highest, and with nitrogen can put it further. Its conduction edge passes over up to as many empty levels that are spread over fewer than ten atoms.", "notes_on_the_results": {"caveats": ["The barriers rest on the dipoles of the film's faces, which the potential and the assumed amount of hydrogen set, and the standard errors leave that out. The potential feels no long-range field, and nothing keeps a film unpolarised. So a stack's barriers are for the film's middle, between faces whose own can differ by up to 1 eV in the stacks that count. An insulator that is grown on a sheet may meet it quite differently, and its screening of the sheet's gap isn't included."]}, "run_times": ["r²SCAN and HSE06 on the channel in our DFT code, 2 runs (3 to 12 atoms): 24 to 45 s each on 16 vCPUs (AMD EPYC, Intel Xeon).", "melt and quench of the film with PET-MAD, 16 runs (162 atoms): 1,344 to 4,142 s each on 4 vCPUs (AMD EPYC, Intel Xeon).", "relaxation of the sheet on the film with PET-MAD and D3, 16 runs (198 atoms): 381 to 976 s each on 4 vCPUs (AMD EPYC).", "r²SCAN+rVV10 relaxation of the stack in our DFT code, 16 runs (198 atoms): 73 to 324 s each on 16 vCPUs (AMD EPYC, Intel Xeon).", "melt, quench and vibrations of the glass with PET-MAD, on its energy's gradient, 6 runs (125 atoms): 3,963 to 4,292 s each on 4 vCPUs (AMD EPYC).", "r²SCAN relaxation of the glass in our DFT code, 6 runs (125 atoms): 87 to 322 s each on 16 vCPUs (AMD EPYC).", "levels of the glass in our DFT code, once with HSE06 and twice with dielectric-dependent PBE0, 6 runs (125 atoms): 143 to 251 s each on 16 vCPUs (AMD EPYC, Intel Xeon)."]}